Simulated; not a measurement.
{"step": "AlCl3* → AlCl2* + Cl*", "covered_by": "CH3*, 12 in the cell, or 8.6 a nm²", "face": "Al₃Ti(110)", "about": "Part of a network of reactions for the thermal atomic layer deposition of Al3Ti on itself. The slab was cut from the crystal at rev-vdW-DF2's lattice (a = 3.833, c = 8.610 Å), and is 8.1 Å thick, with its lowest 57% of atoms held and Al outermost. In rev-vdW-DF2 it had the lowest surface energy of 23 endings of 9 low-index faces that aren't polar, each in its smallest cell, at chemical potentials midway between those of the film's equilibria with its two neighbouring solids. In rev-vdW-DF2's tests of this slab with Cl, CO and an adatom, a finer k-mesh than the energies' moved an energy of adsorption by up to 0.03 eV (1.9%), a wider cell (where the site was the same) by 0.007 eV (0.5%), and more held layers by 0.07 eV (4.5%), where the percentages are of those energies' mean size.", "method": "Plane-wave PAW DFT in our DFT code. rev-vdW-DF2 made the structures and vibrations, from starts that learned potentials proposed, and r²SCAN+rVV10, optB88-vdW and RPBE are single points on those structures. optB88-vdW is close kin to rev-vdW-DF2, so their agreement shows little. RPBE has no dispersion, so it binds large fragments too weakly, to the slab and to each other. A star marks what is adsorbed. Energies are electronic, with no zero-point energy unless they say so. PET-MAD ran with D3 dispersion. The slab is Al66Ti18, with its lowest 48 atoms held, in a cell of 1.40 nm² by 25 Å, with a dipole correction. Its k-mesh is 2×2 shifted for structures and 3×3 shifted for energies, which are extrapolated from a Gaussian smearing of 0.2 eV. Each energy had a search for lower electronic states. rev-vdW-DF2's also tested for a magnet, and the other methods have spin only where it found one. In a bond or a structure the slab's atoms are marked (s) and the layer's (l), and z is from the slab's highest atom under the layer alone. Atoms count as bonded within 1.22 times the sum of their covalent radii plus 0.1 Å, and hollows of different stacking aren't told apart. Wavenumbers are with the slab held still, so by the reduced mass the stretch of a bond to one of its atoms is too low, by up to about half where that atom is much the lighter. The layer is held still too, so the stretch of a heavy atom's bond to one of its light atoms can be several times too low. The layer's copies are spectators, and whatever the equation names is added to them. Every structure has that same count, which stay whole on the slab but are arranged anew, and its energy is taken against the layer alone, as its own search arranged it, which needn't be the lowest way. What is added can squeeze the spectators into the rest of a small cell, which can cost more than on a wide face at this coverage. Only a metal atom that is added, bare or in a complex, may bond to spectators, and not if one of its ligands is their like. Any other bond to one counts as another species, and so as another step. Whether such a layer would form, or last at a process's temperature, isn't tested here. Each reactant and product is at its lowest found, in a cell of its own with the whole layer. But AlCl3* was sought by landing the free molecule, so a lower form may lie behind a barrier. A path may pass through such a form, and the values still count from the given one.", "the_layer_alone_in_rev-vdW-DF2": {"copies_by_their_bonds": {"C to 1 Al": 12}}, "search": "The learned potential PET-MAD began 18 scans and 40 guesses with the bonds half made, tried tops in 64 further arrangements of the spectators, and refined the lowest. Another search began from a low pose of AlCl3* that DFT had relaxed, and DFT also tried pulling that apart. DFT tried only the lowest few paths, and a lower one may exist. Moves between sites, of the spectators too, are taken to be faster than the step.", "known_errors": ["Against 15 barriers of small molecules on Ru, Rh, Ir and NiAl, derived from measurements (three are those of functionals that match molecular beams, one of them RPBE), the mean absolute error was 0.41 eV (46% of the mean size) in rev-vdW-DF2, 0.50 (55%) in r²SCAN+rVV10, 0.35 (39%) in optB88-vdW and 0.16 (18%) in RPBE. On average rev-vdW-DF2 put the 7 from the gas 0.56 eV (77%) too low, the 5 splittings on the surface 0.29 eV (31%) too low and the 3 recombinations 0.28 eV (22%) too high. In rev-vdW-DF2, 29 differences between them of over 0.2 eV (0.87 on average) were 58% off, and 86% had the right sign. So rev-vdW-DF2 missed our pass mark (0.2 eV and 25%, with differences under 50% off and 85% right in sign). RPBE met it. Trends between faces are barely tested. No measured case had a halogen, a precursor or a large ligand, or was on Mo or a silicide.", "In all 26 whole reactions that were checked against tabulated enthalpies (of metal halides, carbonyls and RuO₄), all four methods put the way from the gaseous precursor to the film too far uphill, by a mean 1.6 to 1.9 eV a molecule (47% to 57% of the mean size). Their spread doesn't show this error, and how it's shared among the steps is unknown.", "That check is of clean faces. Among spectators only two values were checked, water's binding among O on Ru and CO's barrier to burning among O on Rh (with 0.44 of a layer, against the measured 0.5), and the mean absolute error was 0.18 eV (20% of the mean size) in rev-vdW-DF2, 0.33 (37%) in r²SCAN+rVV10, 0.18 (21%) in optB88-vdW and 0.27 (30%) in RPBE. These are too few for a pass.", "A lower arrangement may exist. A fragment that is no step's reactant has seldom had such a start.", "Of 161 random states and tops on covered faces, a search twice as long from another seed found one lower by over 0.1 eV for 29 (18%), by 1.12 eV at most, and only a higher one for 25. It found one for 1 of the 2 that had none.", "In 14 random cases with no spin in the narrower cells, VASP's r²SCAN+rVV10 gave the saddles' heights over their two ends within 0.008 eV of this program's on average (1.0% of their mean size), and 0.04 eV at worst."], "outcome": "On the lowest proposed path DFT couldn't converge this step's saddle, so the barrier is only an estimate, which may be too high or too low. The top is no stationary point: DFT relaxed it with its reacting coordinates held where PET-MAD's path was highest, and with springs on any other bond within the adsorbate that was about to part. ", "top_above_the_reactants_eV": {"clean": {"rev-vdW-DF2": 0.24, "r²SCAN+rVV10": 0.29, "optB88-vdW": 0.26, "RPBE": 0.25}}, "top_above_the_free_molecule_eV": {"clean": {"rev-vdW-DF2": -1.82, "r²SCAN+rVV10": -1.86, "optB88-vdW": -1.79, "RPBE": -0.97}}, "in_rev-vdW-DF2": {"apart": {"AlCl3*": "it lies clear of the slab; Al to a spectator's C"}, "at_the_top": {"bonds_to_the_slab_Å": {"Al1–Ti(s)": [2.79], "Al1–Al(s)": [2.86, 2.91, 2.94, 3.02], "Cl4–Al(s)": [2.26]}, "own_bonds_Å": {"Al1–Cl2": 2.17, "Al1–Cl3": 2.19}, "bader_charge_e": "not given, as its basins were doubtful", "work_function_eV": {"the_layer_alone": 4.47, "with_it": 4.98}, "wavenumbers_cm-1": "79 95 102 110 125 138 154 182 201 251 406 452", "to_the_nearest_spectators_Å": ["Cl2–H(l) 2.51", "Cl4–H(l) 2.56", "Cl3–H(l) 2.56"]}}, "notes": ["AlCl3* is bound differently on the clean face (Al to 4 Al and 1 Ti; Cl to 1 Al (×2)), so the two faces' values are of unlike states.", "In RPBE the reactant lies above the free molecule at this structure, so barriers and rates from that state mean little there."], "doubts": ["Some of these results are doubtful; see the notes after them."], "notes_on_the_results": {"doubts": ["AlCl3*, with the layer, moves an atom of the slab by about 1.78 Å, so it doesn't simply lie on the face as that was cut.", "In rev-vdW-DF2 2 of 5 starts of AlCl3* didn't stay as they were. The lowest of those moved an atom of the surface by 1.9 Å, 1.34 eV above the given state.", "The top, with the layer, moves an atom of the slab by about 1.36 Å, so it doesn't simply lie on the face as that was cut.", "The layer itself may not last. In rev-vdW-DF2 a structure of it in which one of the slab's atoms left its site lay 0.73 eV lower, and was set aside."]}, "run_times": ["a search for a fragment's layers with the learned potential PET-MAD (172 atoms): 10,396 s on 16 vCPUs (AMD EPYC).", "anneals by molecular dynamics, and relaxations with a learned potential, and not DFT (132 atoms): 80 s on one shared H100.", "relaxations with a learned potential, and not DFT (132 atoms): 3 s on one shared H100.", "rev-vdW-DF2 relaxation of a slab in our DFT code, 5 runs (132 atoms): 74 to 389 s each on 16 vCPUs (AMD EPYC).", "rev-vdW-DF2 single point on a slab in our DFT code, with a search for lower electronic states, 5 runs (132 to 136 atoms): 18 to 922 s each on 16 vCPUs (AMD EPYC, Intel Xeon).", "a search for a fragment's poses with the learned potential PET-MAD (88 atoms): 512 s on 16 vCPUs (AMD EPYC).", "a search for a step's saddles with the learned potential PET-MAD, 3 runs (88 to 136 atoms): 529 to 3,665 s each on 16 vCPUs (AMD EPYC, Intel Xeon).", "a search for a fragment's poses among spectators with the learned potential PET-MAD (136 atoms): 1,801 s on 16 vCPUs (Intel Xeon).", "rev-vdW-DF2 search for a saddle and its ends in our DFT code, with the learned potential PET-MAD choosing the steps, 3 runs (136 atoms): 890 to 2,133 s each on 16 vCPUs (AMD EPYC, Intel Xeon).", "r²SCAN+rVV10 single point on a slab in our DFT code, with a search for lower electronic states, 3 runs (132 to 136 atoms): 116 to 167 s each on 16 vCPUs (AMD EPYC).", "optB88-vdW single point on a slab in our DFT code, with a search for lower electronic states, 3 runs (132 to 136 atoms): 51 to 78 s each on 16 vCPUs (AMD EPYC, Intel Xeon).", "RPBE single point on a slab in our DFT code, with a search for lower electronic states, 3 runs (132 to 136 atoms): 38 to 54 s each on 16 vCPUs (AMD EPYC, Intel Xeon).", "rev-vdW-DF2 force constants of an adsorbate by finite differences in our DFT code (136 atoms): 628 s on 16 vCPUs (Intel Xeon)."]}